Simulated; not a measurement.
{"material": "Sn on AlGaN₂(10-10)", "family": "contacts to nitride semiconductors", "design": {"semiconductor": "AlGaN2", "face": "(10-10)", "contact": "Sn"}, "name": "Sn on AlGaN₂(10-10)", "semiconductor": "AlGaN2", "semiconductor_face": "(10-10)", "contact": "Sn", "contact_structure": "white tin", "contact_space_group": "I4_1/amd", "spin": "none, so any magnetic order is left out", "terminating_element": null, "segregated_element": null, "method": "Periodic cells of alternating semiconductor and contact, each with two interfaces and its own orientation of the contact, which takes the strain. The learned potential PET-MAD chose each cell's endings and arrangement. Our DFT code then relaxed all but the semiconductor's middle in r²SCAN (PAW, 480 eV). A barrier joins r²SCAN's Fermi level to the bulk's HSE06 band edges through the electrostatic potential in that middle, with spin–orbit coupling in the valence edge. It is the named face's, and the interface energy is the mean of that face's and the opposite one's. The interface energy is against the bulk semiconductor and the strained contact, whose strain energy is the learned potential's, at the chemical potentials given, which are in the middle of any range that is left free, and against the pure element for any added atoms. That with no reservoir has each cell at the potentials that favour it least, of those that the two crystals allow with the difference between the two mixed elements held as given. A relaxation has settled once its forces are under 0.12 eV/Å and the next step promises under 0.03 eV, or once they are under 0.35 eV/Å and two steps have gained under 0.03 eV.", "check_against_measurements": {"summary": "This method failed its comparison with measurements on such contacts. Against published electron barriers of 13 contacts on GaN and AlN, it was 1.16 eV off (root mean square), though studies of n-type and p-type layers differ by more than that among themselves. Within one study, the difference between two contacts was 1.00 eV off, which is worse than the 0.42 eV of predicting none. AlGaN₂, BN, most compounds and interface energies are unchecked. That comparison came before the search was made to favour stoichiometric faces, and a rerun of most of its cases was still worse than predicting none. The calculated gaps of GaN and AlN are 3.15 and 5.61 eV, against a measured 3.43 (Liu et al., MRS Proceedings) and 6.02 (Physical Review B 82, 075208, 2010). So these values are this method's, and aren't known to be a real contact's.", "properties": {}}, "notes": ["this face is nonpolar, but the ordered crystal's two sides differ, so the barrier is one side's, and is rough, as the potential's slope in the semiconductor's middle is followed in a straight line to the face", "every interface is clean and at 0 K; the search lets the outer 3 to 4 Å of each crystal mix, which for a reactive metal can take up most or all of the contact, as that may be only 11 Å thick", "the search is short and can miss the lowest arrangement, and the barriers have no image lowering or band bending", "the k-mesh is shifted to leave out the zone's centre, so states at a band's very edge aren't sampled; a negative barrier means that the Fermi level lies in the band, and its size is rough", "VASP supplied the band edges' small steps from the k-mesh to the true extrema, and the spin–orbit shift", "the two mixed elements' chemical potentials differ as the energies of formation of AlN and GaN do, or as nearly as the contact allows", "in choosing the cells, any more or less N than a stoichiometric face has was priced at whichever end of the semiconductor's range of chemical potentials favours it least", "AlGaN₂ is an ordered crystal, which stands for the alloy with equal parts"], "caution": "Some of these results are doubtful; see the notes after them.", "electron_barrier_eV": 1.63, "hole_barrier_eV": 2.55, "hse06_band_gap_eV": 4.18, "interface_energy_J_per_m2": 1.5, "interface_energy_with_no_reservoir_J_per_m2": 1.5, "values_are": "means over the cells", "cells_without_a_result": 0, "barrier_standard_error_eV": 0.14, "barrier_standard_error_is": "from the 0.27 eV by which such a contact's cells usually scatter", "chemical_potentials_against_the_elements_eV": {"Al": -2.6, "Ga": -0.65, "N": -0.65, "Sn": 0.0}, "cells": [{"contact_face": "(100)", "contact_strains_percent": [6.9, 6.7], "area_angstrom2": 64.1, "formula": "Al36Ga36N72Sn37", "electron_barrier_eV": 1.58, "hole_barrier_eV": 2.6, "interface_energy_J_per_m2": 1.42, "rough_electron_barrier_at_the_opposite_face_eV": 1.53, "k_mesh": [4, 4, 1], "largest_force_eV_per_angstrom": 0.078, "relaxation_settled": true, "thickest_mixed_layer_angstrom": 0.0, "contact_atoms": 37, "contact_atoms_over_3.6_angstrom_from_the_semiconductors": 24, "structure_from_the_learned_potential": {"lattice_angstrom": [[6.291, 0.0, 0.0], [0.0, 10.195, 0.0], [-1.563, -2.377, 41.436]], "species": ["Sn", "Sn", "Sn", "Sn", "Sn", "Sn", "Sn", "Sn", "Sn", "Sn", "Sn", "Sn", "N", "N", "N", "N", "Al", "Al", "Al", "Al", "Ga", "Ga", "N", "N", "Ga", "Ga", "N", "N", "N", "N", "Al", "Al", "N", "N", "Al", "Al", "N", "N", "N", "N", "Ga", "Ga", "Ga", "Ga", "Al", "N", "Al", "N", "Al", "N", "Al", "N", "Ga", "N", "Ga", "N", "Ga", "N", "Ga", "N", "Al", "N", "Al", "N", "Al", "N", "Al", "N", "Ga", "N", "Ga", "N", "Ga", "N", "Ga", "N", "Al", "N", "Al", "N", "Al", "N", "Al", "N", "Ga", "N", "Ga", "N", "Ga", "N", "Ga", "N", "Al", "N", "Al", "N", "Al", "N", "Al", "N", "Ga", "N", "Ga", "N", "Ga", "N", "Ga", "N", "Al", "N", "Al", "N", "Al", "N", "Al", "N", "Ga", "N", "Ga", "N", "Ga", "N", "Ga", "N", "Al", "Al", "Al", "Al", "N", "N", "N", "N", "N", "N", "N", "Ga", "Ga", "N", "Ga", "Ga", "Al", "Al", "Al", "N", "Al", "N", "N", "N", "N", "N", "N", "N", "Ga", "Ga", "Ga", "Ga", "Sn", "Sn", "Sn", "Sn", "Sn", "Sn", "Sn", "Sn", "Sn", "Sn", "Sn", "Sn", "Sn", "Sn", "Sn", "Sn", "Sn", "Sn", "Sn", "Sn", "Sn", "Sn", "Sn", "Sn", "Sn"], "cartesian_positions_angstrom": [[-0.003, 7.002, -16.719], [3.143, 7.002, -16.718], [0.004, -0.018, -16.438], [3.149, -0.018, -16.44], [6.288, 3.236, -16.087], [3.142, 3.237, -16.087], [0.004, 5.536, -14.108], [3.149, 5.536, -14.108], [3.152, 8.53, -13.595], [0.007, 8.53, -13.595], [0.002, 1.96, -13.299], [3.147, 1.96, -13.299], [-0.001, 3.157, -11.386], [3.144, 3.157, -11.385], [3.146, 8.361, -11.367], [6.291, 8.361, -11.367], [0.0, 5.027, -11.339], [3.146, 5.027, -11.339], [6.29, 10.206, -11.159], [3.145, 10.206, -11.159], [1.573, 7.635, -10.514], [4.718, 7.635, -10.514], [1.573, 5.666, -10.491], [4.718, 5.666, -10.491], [1.572, 2.557, -10.437], [4.718, 2.557, -10.437], [1.572, 0.606, -10.359], [4.718, 0.606, -10.359], [1.572, 8.292, -8.67], [4.718, 8.292, -8.67], [1.573, 5.109, -8.621], [4.718, 5.109, -8.621], [1.572, 3.221, -8.632], [4.717, 3.221, -8.632], [4.719, 10.181, -8.552], [1.573, 10.181, -8.552], [3.145, 5.68, -7.736], [6.291, 5.68, -7.736], [3.145, 0.579, -7.693], [-0.0, 0.579, -7.693], [3.145, 7.641, -7.733], [6.291, 7.641, -7.733], [6.29, 2.55, -7.712], [3.145, 2.55, -7.712], [3.146, 0.003, -5.876], [3.145, 8.305, -5.92], [3.146, 5.108, -5.897], [3.145, 3.214, -5.909], [0.001, 0.003, -5.876], [-0.0, 8.305, -5.92], [0.001, 5.108, -5.897], [-0.0, 3.214, -5.909], [1.573, 7.647, -4.994], [1.573, 5.681, -4.994], [1.573, 2.55, -4.994], [1.573, 0.584, -4.994], [4.718, 7.647, -4.994], [4.718, 5.681, -4.994], [4.718, 2.55, -4.994], [4.718, 0.584, -4.994], [4.718, 0.012, -3.178], [4.718, 8.314, -3.178], [4.718, 5.109, -3.178], [4.718, 3.217, -3.178], [1.573, 0.012, -3.178], [1.573, 8.314, -3.178], [1.573, 5.109, -3.178], [1.573, 3.217, -3.178], [3.145, 7.647, -2.27], [3.145, 5.681, -2.27], [3.145, 2.55, -2.27], [3.145, 0.584, -2.27], [0.0, 7.647, -2.27], [0.0, 5.681, -2.27], [0.0, 2.55, -2.27], [0.0, 0.584, -2.27], [0.0, 0.012, -0.454], [0.0, 8.314, -0.454], [0.0, 5.109, -0.454], [0.0, 3.217, -0.454], [3.145, 0.012, -0.454], [3.145, 8.314, -0.454], [3.145, 5.109, -0.454], [3.145, 3.217, -0.454], [4.718, 7.647, 0.454], [4.718, 5.681, 0.454], [4.718, 2.55, 0.454], [4.718, 0.584, 0.454], [1.573, 7.647, 0.454], [1.573, 5.681, 0.454], [1.573, 2.55, 0.454], [1.573, 0.584, 0.454], [1.573, 0.012, 2.27], [1.573, 8.314, 2.27], [1.573, 5.109, 2.27], [1.573, 3.217, 2.27], [4.718, 0.012, 2.27], [4.718, 8.314, 2.27], [4.718, 5.109, 2.27], [4.718, 3.217, 2.27], [0.0, 7.647, 3.178], [0.0, 5.681, 3.178], [0.0, 2.55, 3.178], [0.0, 0.584, 3.178], [3.145, 7.647, 3.178], [3.145, 5.681, 3.178], [3.145, 2.55, 3.178], [3.145, 0.584, 3.178], [3.145, 0.012, 4.994], [3.145, 8.314, 4.994], [3.145, 5.109, 4.994], [3.145, 3.217, 4.994], [0.0, 0.012, 4.994], [0.0, 8.314, 4.994], [0.0, 5.109, 4.994], [0.0, 3.217, 4.994], [1.573, 7.653, 5.903], [1.572, 5.689, 5.897], [1.572, 2.552, 5.89], [1.572, 0.588, 5.904], [4.718, 7.653, 5.903], [4.718, 5.689, 5.897], [4.719, 2.552, 5.89], [4.717, 0.588, 5.904], [1.574, 5.116, 7.692], [4.717, 5.116, 7.692], [4.718, 10.206, 7.704], [1.574, 10.206, 7.704], [1.571, 3.219, 7.722], [4.721, 3.219, 7.722], [1.572, 8.314, 7.748], [4.719, 8.314, 7.748], [6.291, 5.692, 8.592], [3.145, 5.695, 8.596], [6.29, 0.579, 8.612], [6.292, 2.54, 8.608], [3.146, 2.538, 8.596], [3.145, 0.577, 8.618], [6.291, 7.652, 8.649], [3.146, 7.654, 8.65], [6.291, 5.116, 10.372], [3.145, 5.119, 10.381], [6.291, 10.213, 10.412], [6.292, 3.228, 10.461], [3.146, 10.208, 10.426], [3.146, 3.235, 10.424], [6.29, 8.322, 10.528], [3.145, 8.319, 10.529], [4.717, 5.694, 11.236], [1.572, 5.694, 11.237], [4.719, 0.644, 11.252], [1.57, 0.642, 11.251], [1.592, 2.579, 11.338], [4.701, 2.581, 11.34], [4.716, 7.636, 11.435], [1.574, 7.637, 11.436], [4.838, 4.886, 13.268], [1.446, 4.892, 13.27], [4.802, 0.211, 13.392], [1.488, 0.207, 13.391], [1.652, 7.601, 14.403], [4.657, 7.598, 14.403], [3.134, 2.617, 14.194], [1.586, 9.669, 16.822], [4.732, 9.669, 16.822], [1.592, 5.845, 17.134], [4.738, 5.846, 17.126], [1.55, 2.695, 16.946], [4.774, 2.694, 16.952], [1.587, 7.952, 19.389], [1.606, 1.024, 19.628], [1.602, 4.226, 19.832], [4.734, 4.225, 19.83], [4.732, 7.949, 19.384], [4.732, 1.022, 19.628], [4.741, 9.547, 22.331], [4.739, 2.552, 22.493], [4.736, 6.373, 22.081], [1.589, 6.372, 22.084], [1.594, 9.546, 22.33], [1.591, 2.551, 22.495]]}, "structure_relaxed_in_r2scan": {"lattice_angstrom": [[6.291, 0.0, 0.0], [0.0, 10.195, 0.0], [-1.553, -2.424, 41.201]], "species": ["Sn", "Sn", "Sn", "Sn", "Sn", "Sn", "Sn", "Sn", "Sn", "Sn", "Sn", "Sn", "N", "N", "N", "N", "Al", "Al", "Al", "Al", "Ga", "Ga", "N", "N", "Ga", "Ga", "N", "N", "N", "N", "Al", "Al", "N", "N", "Al", "Al", "N", "N", "N", "N", "Ga", "Ga", "Ga", "Ga", "Al", "N", "Al", "N", "Al", "N", "Al", "N", "Ga", "N", "Ga", "N", "Ga", "N", "Ga", "N", "Al", "N", "Al", "N", "Al", "N", "Al", "N", "Ga", "N", "Ga", "N", "Ga", "N", "Ga", "N", "Al", "N", "Al", "N", "Al", "N", "Al", "N", "Ga", "N", "Ga", "N", "Ga", "N", "Ga", "N", "Al", "N", "Al", "N", "Al", "N", "Al", "N", "Ga", "N", "Ga", "N", "Ga", "N", "Ga", "N", "Al", "N", "Al", "N", "Al", "N", "Al", "N", "Ga", "N", "Ga", "N", "Ga", "N", "Ga", "N", "Al", "Al", "Al", "Al", "N", "N", "N", "N", "N", "N", "N", "Ga", "Ga", "N", "Ga", "Ga", "Al", "Al", "Al", "N", "Al", "N", "N", "N", "N", "N", "N", "N", "Ga", "Ga", "Ga", "Ga", "Sn", "Sn", "Sn", "Sn", "Sn", "Sn", "Sn", "Sn", "Sn", "Sn", "Sn", "Sn", "Sn", "Sn", "Sn", "Sn", "Sn", "Sn", "Sn", "Sn", "Sn", "Sn", "Sn", "Sn", "Sn"], "cartesian_positions_angstrom": [[-0.011, 7.129, -16.778], [3.147, 7.13, -16.777], [-0.002, -0.024, -16.374], [3.149, -0.022, -16.372], [6.266, 3.257, -15.867], [3.17, 3.256, -15.868], [0.011, 5.64, -14.098], [3.13, 5.639, -14.099], [3.149, 8.554, -13.614], [-0.001, 8.555, -13.614], [-0.007, 1.85, -13.292], [3.151, 1.85, -13.292], [0.001, 3.164, -11.395], [3.144, 3.164, -11.395], [3.145, 8.376, -11.36], [6.291, 8.377, -11.36], [-0.0, 5.042, -11.389], [3.145, 5.042, -11.389], [6.293, 10.219, -11.159], [3.143, 10.219, -11.159], [1.573, 7.638, -10.525], [4.718, 7.639, -10.526], [1.572, 5.669, -10.489], [4.718, 5.669, -10.49], [1.573, 2.573, -10.451], [4.718, 2.574, -10.452], [1.572, 0.614, -10.337], [4.718, 0.614, -10.343], [1.573, 8.292, -8.66], [4.718, 8.292, -8.661], [1.573, 5.113, -8.642], [4.718, 5.113, -8.643], [1.573, 3.222, -8.626], [4.718, 3.222, -8.628], [4.718, 10.185, -8.56], [1.573, 10.185, -8.557], [3.146, 5.68, -7.732], [6.29, 5.68, -7.732], [3.146, 0.582, -7.684], [-0.001, 0.582, -7.684], [3.146, 7.639, -7.74], [6.291, 7.639, -7.74], [6.291, 2.552, -7.72], [3.145, 2.552, -7.72], [3.146, 0.003, -5.882], [3.146, 8.304, -5.913], [3.145, 5.108, -5.908], [3.146, 3.213, -5.904], [-0.0, 0.003, -5.882], [-0.0, 8.304, -5.913], [-0.0, 5.108, -5.908], [-0.0, 3.213, -5.904], [1.573, 7.647, -4.994], [1.573, 5.681, -4.994], [1.573, 2.55, -4.994], [1.573, 0.584, -4.994], [4.718, 7.647, -4.994], [4.718, 5.681, -4.994], [4.718, 2.55, -4.994], [4.718, 0.584, -4.994], [4.718, 0.012, -3.178], [4.718, 8.314, -3.178], [4.718, 5.109, -3.178], [4.718, 3.217, -3.178], [1.573, 0.012, -3.178], [1.573, 8.314, -3.178], [1.573, 5.109, -3.178], [1.573, 3.217, -3.178], [3.145, 7.647, -2.27], [3.145, 5.681, -2.27], [3.145, 2.55, -2.27], [3.145, 0.584, -2.27], [0.0, 7.647, -2.27], [0.0, 5.681, -2.27], [0.0, 2.55, -2.27], [0.0, 0.584, -2.27], [0.0, 0.012, -0.454], [0.0, 8.314, -0.454], [0.0, 5.109, -0.454], [0.0, 3.217, -0.454], [3.145, 0.012, -0.454], [3.145, 8.314, -0.454], [3.145, 5.109, -0.454], [3.145, 3.217, -0.454], [4.718, 7.647, 0.454], [4.718, 5.681, 0.454], [4.718, 2.55, 0.454], [4.718, 0.584, 0.454], [1.573, 7.647, 0.454], [1.573, 5.681, 0.454], [1.573, 2.55, 0.454], [1.573, 0.584, 0.454], [1.573, 0.012, 2.27], [1.573, 8.314, 2.27], [1.573, 5.109, 2.27], [1.573, 3.217, 2.27], [4.718, 0.012, 2.27], [4.718, 8.314, 2.27], [4.718, 5.109, 2.27], [4.718, 3.217, 2.27], [0.0, 7.647, 3.178], [0.0, 5.681, 3.178], [0.0, 2.55, 3.178], [0.0, 0.584, 3.178], [3.145, 7.647, 3.178], [3.145, 5.681, 3.178], [3.145, 2.55, 3.178], [3.145, 0.584, 3.178], [3.145, 0.012, 4.994], [3.145, 8.314, 4.994], [3.145, 5.109, 4.994], [3.145, 3.217, 4.994], [0.0, 0.012, 4.994], [0.0, 8.314, 4.994], [0.0, 5.109, 4.994], [0.0, 3.217, 4.994], [1.573, 7.652, 5.913], [1.573, 5.689, 5.889], [1.571, 2.55, 5.899], [1.573, 0.588, 5.899], [4.718, 7.652, 5.913], [4.718, 5.689, 5.889], [4.72, 2.55, 5.899], [4.718, 0.588, 5.899], [1.574, 5.118, 7.694], [4.718, 5.118, 7.694], [4.719, 10.206, 7.711], [1.574, 10.206, 7.711], [1.569, 3.218, 7.72], [4.724, 3.218, 7.72], [1.573, 8.314, 7.745], [4.72, 8.314, 7.745], [6.292, 5.695, 8.58], [3.146, 5.702, 8.578], [6.292, 0.588, 8.608], [6.292, 2.544, 8.632], [3.146, 2.543, 8.608], [3.146, 0.584, 8.608], [6.292, 7.653, 8.667], [3.146, 7.656, 8.668], [6.292, 5.124, 10.376], [3.147, 5.13, 10.376], [6.292, 10.214, 10.422], [6.293, 3.231, 10.476], [3.147, 10.21, 10.429], [3.147, 3.245, 10.414], [6.293, 8.324, 10.518], [3.148, 8.322, 10.524], [4.719, 5.707, 11.212], [1.575, 5.707, 11.213], [4.719, 0.644, 11.25], [1.574, 0.643, 11.249], [1.603, 2.58, 11.366], [4.692, 2.581, 11.366], [4.723, 7.646, 11.475], [1.572, 7.646, 11.475], [4.828, 4.927, 13.276], [1.466, 4.931, 13.277], [4.787, 0.159, 13.411], [1.504, 0.159, 13.41], [1.596, 7.596, 14.471], [4.712, 7.593, 14.469], [3.144, 2.635, 14.133], [1.583, 9.974, 16.86], [4.739, 9.973, 16.858], [1.604, 5.824, 17.132], [4.725, 5.824, 17.13], [1.563, 2.804, 16.883], [4.752, 2.804, 16.882], [1.591, 7.993, 19.165], [1.593, 0.986, 19.74], [1.583, 4.016, 19.829], [4.752, 4.017, 19.825], [4.736, 7.992, 19.164], [4.735, 0.986, 19.737], [4.742, 9.432, 22.294], [4.734, 2.404, 22.61], [4.723, 6.352, 21.741], [1.606, 6.352, 21.742], [1.589, 9.432, 22.294], [1.606, 2.404, 22.612]]}}, {"contact_face": "(101)", "contact_strains_percent": [6.9, 1.6], "area_angstrom2": 64.1, "formula": "Al36Ga36N72Sn37", "electron_barrier_eV": 1.6, "hole_barrier_eV": 2.58, "interface_energy_J_per_m2": 1.41, "rough_electron_barrier_at_the_opposite_face_eV": 1.53, "k_mesh": [4, 4, 1], "largest_force_eV_per_angstrom": 0.057, "relaxation_settled": true, "thickest_mixed_layer_angstrom": 0.0, "contact_atoms": 37, "contact_atoms_over_3.6_angstrom_from_the_semiconductors": 24, "structure_from_the_learned_potential": {"lattice_angstrom": [[-6.291, 0.0, 0.0], [-3.145, -10.195, 0.0], [-1.568, 2.715, 41.446]], "species": ["Sn", "Sn", "Sn", "Sn", "Sn", "Sn", "Sn", "Sn", "Sn", "Sn", "Sn", "Sn", "N", "N", "N", "N", "Al", "Al", "Al", "Al", "Ga", "Ga", "N", "N", "Ga", "Ga", "N", "N", "N", "N", "Al", "Al", "N", "N", "Al", "Al", "N", "N", "N", "N", "Ga", "Ga", "Ga", "Ga", "Al", "N", "Al", "N", "Al", "N", "Al", "N", "Ga", "N", "Ga", "N", "Ga", "N", "Ga", "N", "Al", "N", "Al", "N", "Al", "N", "Al", "N", "Ga", "N", "Ga", "N", "Ga", "N", "Ga", "N", "Al", "N", "Al", "N", "Al", "N", "Al", "N", "Ga", "N", "Ga", "N", "Ga", "N", "Ga", "N", "Al", "N", "Al", "N", "Al", "N", "Al", "N", "Ga", "N", "Ga", "N", "Ga", "N", "Ga", "N", "Al", "N", "Al", "N", "Al", "N", "Al", "N", "Ga", "N", "Ga", "N", "Ga", "N", "Ga", "N", "Al", "Al", "Al", "Al", "N", "N", "N", "N", "N", "N", "N", "Ga", "N", "Ga", "Ga", "Ga", "Al", "Al", "Al", "N", "Al", "N", "N", "N", "N", "N", "N", "N", "Ga", "Ga", "Ga", "Ga", "Sn", "Sn", "Sn", "Sn", "Sn", "Sn", "Sn", "Sn", "Sn", "Sn", "Sn", "Sn", "Sn", "Sn", "Sn", "Sn", "Sn", "Sn", "Sn", "Sn", "Sn", "Sn", "Sn", "Sn", "Sn"], "cartesian_positions_angstrom": [[-6.294, -8.292, -16.712], [-3.149, -8.291, -16.714], [-3.141, -5.112, -16.442], [-6.286, -5.114, -16.444], [-6.294, -1.858, -16.09], [-3.148, -1.858, -16.092], [-6.287, -9.76, -14.104], [-3.142, -9.76, -14.102], [-3.139, -6.759, -13.594], [-6.284, -6.759, -13.594], [-6.289, -3.136, -13.303], [-3.144, -3.138, -13.299], [-3.146, -1.942, -11.385], [-6.292, -1.94, -11.387], [-3.146, -6.934, -11.367], [-6.291, -6.936, -11.367], [-3.145, -0.072, -11.336], [-6.29, -0.071, -11.336], [-6.292, -5.091, -11.159], [-3.146, -5.089, -11.157], [-4.718, -7.659, -10.515], [-7.864, -7.658, -10.515], [-4.718, -9.628, -10.489], [-7.863, -9.627, -10.489], [-4.719, -2.541, -10.438], [-1.573, -2.541, -10.438], [-4.72, -4.492, -10.36], [-1.573, -4.492, -10.36], [-4.718, -7.003, -8.67], [-7.864, -7.003, -8.669], [-4.718, 0.011, -8.619], [-1.572, 0.011, -8.619], [-4.72, -1.878, -8.633], [-1.572, -1.878, -8.633], [-4.718, -5.112, -8.552], [-7.863, -5.112, -8.552], [-6.291, -9.613, -7.735], [-3.146, -9.612, -7.735], [-3.146, -4.518, -7.695], [-6.291, -4.517, -7.694], [-6.291, -7.652, -7.732], [-3.146, -7.652, -7.732], [-6.291, -2.547, -7.71], [-3.146, -2.547, -7.713], [-3.145, -5.094, -5.877], [-3.146, -6.987, -5.918], [-6.29, -5.094, -5.876], [-6.291, -6.988, -5.919], [-3.145, -10.184, -5.895], [-6.291, -1.882, -5.907], [-6.29, -10.184, -5.895], [-3.146, -1.883, -5.909], [-4.718, -7.645, -4.994], [-4.718, -9.611, -4.994], [-7.864, -7.645, -4.994], [-7.864, -9.611, -4.994], [-1.573, -2.548, -4.994], [-1.573, -4.514, -4.994], [-4.718, -2.548, -4.994], [-4.718, -4.514, -4.994], [-1.573, -5.086, -3.178], [-7.864, -6.978, -3.178], [-4.718, -5.086, -3.178], [-4.718, -6.978, -3.178], [-7.864, -10.184, -3.178], [-4.718, -1.881, -3.178], [-4.718, -10.184, -3.178], [-1.573, -1.881, -3.178], [-3.145, -7.645, -2.27], [-3.145, -9.611, -2.27], [-6.291, -7.645, -2.27], [-6.291, -9.611, -2.27], [-6.291, -2.548, -2.27], [-6.291, -4.514, -2.27], [-3.145, -2.548, -2.27], [-3.145, -4.514, -2.27], [-6.291, -5.086, -0.454], [-6.291, -6.978, -0.454], [-3.145, -5.086, -0.454], [-3.145, -6.978, -0.454], [-6.291, -10.184, -0.454], [-3.145, -1.881, -0.454], [-3.145, -10.184, -0.454], [-6.291, -1.881, -0.454], [-7.864, -7.645, 0.454], [-7.864, -9.611, 0.454], [-4.718, -7.645, 0.454], [-4.718, -9.611, 0.454], [-4.718, -2.548, 0.454], [-4.718, -4.514, 0.454], [-1.573, -2.548, 0.454], [-1.573, -4.514, 0.454], [-4.718, -5.086, 2.27], [-4.718, -6.978, 2.27], [-1.573, -5.086, 2.27], [-7.864, -6.978, 2.27], [-4.718, -10.184, 2.27], [-1.573, -1.881, 2.27], [-7.864, -10.184, 2.27], [-4.718, -1.881, 2.27], [-6.291, -7.645, 3.178], [-6.291, -9.611, 3.178], [-3.145, -7.645, 3.178], [-3.145, -9.611, 3.178], [-3.145, -2.548, 3.178], [-3.145, -4.514, 3.178], [-6.291, -2.548, 3.178], [-6.291, -4.514, 3.178], [-3.145, -5.086, 4.994], [-3.145, -6.978, 4.994], [-6.291, -5.086, 4.994], [-6.291, -6.978, 4.994], [-3.145, -10.184, 4.994], [-6.291, -1.881, 4.994], [-6.291, -10.184, 4.994], [-3.145, -1.881, 4.994], [-4.717, -7.645, 5.89], [-4.719, -9.61, 5.905], [-7.864, -7.645, 5.89], [-7.864, -9.61, 5.906], [-1.573, -2.544, 5.902], [-1.573, -4.507, 5.897], [-4.718, -2.544, 5.902], [-4.719, -4.508, 5.897], [-7.862, -5.081, 7.692], [-4.718, -5.081, 7.692], [-4.717, 0.008, 7.706], [-1.573, 0.007, 7.706], [-4.716, -6.978, 7.722], [-7.865, -6.978, 7.722], [-1.573, -1.884, 7.747], [-4.718, -1.883, 7.747], [-3.145, -4.503, 8.593], [-6.291, -4.501, 8.596], [-3.146, -9.615, 8.612], [-3.145, -7.656, 8.605], [-6.291, -9.618, 8.618], [-6.29, -7.658, 8.595], [-6.29, -2.543, 8.647], [-3.145, -2.543, 8.649], [-3.145, -5.081, 10.372], [-6.291, -5.08, 10.38], [-6.291, 0.014, 10.412], [-3.144, -6.97, 10.458], [-3.145, 0.008, 10.425], [-6.29, -6.965, 10.425], [-6.292, -1.877, 10.526], [-3.146, -1.881, 10.529], [-4.72, -4.503, 11.235], [-1.572, -4.503, 11.236], [-4.718, -9.553, 11.25], [-7.866, -9.554, 11.249], [-7.845, -7.618, 11.337], [-4.734, -7.616, 11.338], [-4.72, -2.562, 11.435], [-1.572, -2.561, 11.435], [-7.982, -5.314, 13.264], [-4.606, -5.32, 13.263], [-4.639, -9.987, 13.387], [-7.941, -9.996, 13.386], [-4.714, -2.608, 14.412], [-1.564, -2.602, 14.411], [-6.301, -7.592, 14.213], [-1.566, -0.532, 16.836], [-4.706, -4.357, 17.146], [-4.703, -0.529, 16.834], [-1.556, -4.356, 17.147], [-7.891, -7.506, 16.958], [-4.665, -7.51, 16.965], [-7.834, -9.176, 19.637], [-4.707, -5.972, 19.844], [-1.562, -2.247, 19.401], [-4.709, -2.249, 19.396], [-4.709, -9.173, 19.638], [-7.838, -5.974, 19.844], [-4.701, -0.654, 22.338], [-4.702, -7.645, 22.507], [-1.561, -3.831, 22.098], [-4.705, -3.829, 22.096], [-1.554, -0.654, 22.337], [-7.85, -7.646, 22.509]]}, "structure_relaxed_in_r2scan": {"lattice_angstrom": [[-6.291, 0.0, 0.0], [-3.145, -10.195, 0.0], [-1.48, 2.772, 41.184]], "species": ["Sn", "Sn", "Sn", "Sn", "Sn", "Sn", "Sn", "Sn", "Sn", "Sn", "Sn", "Sn", "N", "N", "N", "N", "Al", "Al", "Al", "Al", "Ga", "Ga", "N", "N", "Ga", "Ga", "N", "N", "N", "N", "Al", "Al", "N", "N", "Al", "Al", "N", "N", "N", "N", "Ga", "Ga", "Ga", "Ga", "Al", "N", "Al", "N", "Al", "N", "Al", "N", "Ga", "N", "Ga", "N", "Ga", "N", "Ga", "N", "Al", "N", "Al", "N", "Al", "N", "Al", "N", "Ga", "N", "Ga", "N", "Ga", "N", "Ga", "N", "Al", "N", "Al", "N", "Al", "N", "Al", "N", "Ga", "N", "Ga", "N", "Ga", "N", "Ga", "N", "Al", "N", "Al", "N", "Al", "N", "Al", "N", "Ga", "N", "Ga", "N", "Ga", "N", "Ga", "N", "Al", "N", "Al", "N", "Al", "N", "Al", "N", "Ga", "N", "Ga", "N", "Ga", "N", "Ga", "N", "Al", "Al", "Al", "Al", "N", "N", "N", "N", "N", "N", "N", "Ga", "N", "Ga", "Ga", "Ga", "Al", "Al", "Al", "N", "Al", "N", "N", "N", "N", "N", "N", "N", "Ga", "Ga", "Ga", "Ga", "Sn", "Sn", "Sn", "Sn", "Sn", "Sn", "Sn", "Sn", "Sn", "Sn", "Sn", "Sn", "Sn", "Sn", "Sn", "Sn", "Sn", "Sn", "Sn", "Sn", "Sn", "Sn", "Sn", "Sn", "Sn"], "cartesian_positions_angstrom": [[-6.293, -8.254, -16.846], [-3.162, -8.24, -16.828], [-3.142, -5.16, -16.308], [-6.298, -5.169, -16.354], [-6.249, -1.931, -15.862], [-3.059, -1.902, -15.87], [-6.284, -9.694, -14.104], [-3.132, -9.689, -14.11], [-3.144, -6.773, -13.625], [-6.293, -6.783, -13.647], [-6.3, -3.228, -13.251], [-3.143, -3.229, -13.258], [-3.149, -1.925, -11.376], [-6.292, -1.92, -11.376], [-3.147, -6.912, -11.373], [-6.293, -6.91, -11.386], [-3.15, -0.05, -11.383], [-6.295, -0.045, -11.383], [-6.288, -5.065, -11.172], [-3.146, -5.067, -11.167], [-4.722, -7.644, -10.534], [-7.863, -7.644, -10.533], [-4.722, -9.613, -10.489], [-7.866, -9.612, -10.488], [-4.721, -2.522, -10.44], [-1.574, -2.521, -10.441], [-4.718, -4.482, -10.336], [-1.572, -4.482, -10.339], [-4.72, -6.997, -8.666], [-7.863, -6.996, -8.666], [-4.72, 0.021, -8.641], [-1.574, 0.022, -8.641], [-4.72, -1.87, -8.619], [-1.574, -1.87, -8.62], [-4.719, -5.104, -8.558], [-7.863, -5.103, -8.559], [-6.292, -9.607, -7.731], [-3.147, -9.607, -7.732], [-3.145, -4.512, -7.683], [-6.291, -4.512, -7.682], [-6.292, -7.65, -7.742], [-3.146, -7.65, -7.743], [-6.292, -2.542, -7.716], [-3.146, -2.542, -7.716], [-3.145, -5.094, -5.883], [-3.146, -6.988, -5.915], [-6.291, -5.094, -5.882], [-6.291, -6.988, -5.914], [-3.146, -10.183, -5.907], [-6.291, -1.882, -5.901], [-6.291, -10.183, -5.907], [-3.146, -1.883, -5.901], [-4.718, -7.645, -4.994], [-4.718, -9.611, -4.994], [-7.864, -7.645, -4.994], [-7.864, -9.611, -4.994], [-1.573, -2.548, -4.994], [-1.573, -4.514, -4.994], [-4.718, -2.548, -4.994], [-4.718, -4.514, -4.994], [-1.573, -5.086, -3.178], [-7.864, -6.978, -3.178], [-4.718, -5.086, -3.178], [-4.718, -6.978, -3.178], [-7.864, -10.184, -3.178], [-4.718, -1.881, -3.178], [-4.718, -10.184, -3.178], [-1.573, -1.881, -3.178], [-3.145, -7.645, -2.27], [-3.145, -9.611, -2.27], [-6.291, -7.645, -2.27], [-6.291, -9.611, -2.27], [-6.291, -2.548, -2.27], [-6.291, -4.514, -2.27], [-3.145, -2.548, -2.27], [-3.145, -4.514, -2.27], [-6.291, -5.086, -0.454], [-6.291, -6.978, -0.454], [-3.145, -5.086, -0.454], [-3.145, -6.978, -0.454], [-6.291, -10.184, -0.454], [-3.145, -1.881, -0.454], [-3.145, -10.184, -0.454], [-6.291, -1.881, -0.454], [-7.864, -7.645, 0.454], [-7.864, -9.611, 0.454], [-4.718, -7.645, 0.454], [-4.718, -9.611, 0.454], [-4.718, -2.548, 0.454], [-4.718, -4.514, 0.454], [-1.573, -2.548, 0.454], [-1.573, -4.514, 0.454], [-4.718, -5.086, 2.27], [-4.718, -6.978, 2.27], [-1.573, -5.086, 2.27], [-7.864, -6.978, 2.27], [-4.718, -10.184, 2.27], [-1.573, -1.881, 2.27], [-7.864, -10.184, 2.27], [-4.718, -1.881, 2.27], [-6.291, -7.645, 3.178], [-6.291, -9.611, 3.178], [-3.145, -7.645, 3.178], [-3.145, -9.611, 3.178], [-3.145, -2.548, 3.178], [-3.145, -4.514, 3.178], [-6.291, -2.548, 3.178], [-6.291, -4.514, 3.178], [-3.145, -5.086, 4.994], [-3.145, -6.978, 4.994], [-6.291, -5.086, 4.994], [-6.291, -6.978, 4.994], [-3.145, -10.184, 4.994], [-6.291, -1.881, 4.994], [-6.291, -10.184, 4.994], [-3.145, -1.881, 4.994], [-4.717, -7.642, 5.9], [-4.719, -9.604, 5.897], [-7.865, -7.642, 5.901], [-7.863, -9.604, 5.898], [-1.573, -2.54, 5.915], [-1.573, -4.502, 5.89], [-4.718, -2.54, 5.915], [-4.718, -4.502, 5.89], [-7.866, -5.066, 7.699], [-4.723, -5.066, 7.698], [-4.719, 0.022, 7.712], [-1.576, 0.021, 7.711], [-4.72, -6.966, 7.716], [-7.872, -6.966, 7.718], [-1.575, -1.872, 7.747], [-4.719, -1.871, 7.747], [-3.15, -4.483, 8.583], [-6.294, -4.479, 8.583], [-3.148, -9.594, 8.601], [-3.152, -7.636, 8.627], [-6.292, -9.596, 8.607], [-6.295, -7.637, 8.612], [-6.292, -2.526, 8.671], [-3.147, -2.526, 8.674], [-3.156, -5.046, 10.383], [-6.297, -5.041, 10.387], [-6.293, 0.044, 10.419], [-3.161, -6.939, 10.458], [-3.148, 0.041, 10.434], [-6.299, -6.926, 10.415], [-6.29, -1.848, 10.526], [-3.145, -1.85, 10.53], [-4.727, -4.461, 11.227], [-1.581, -4.461, 11.223], [-4.718, -9.523, 11.243], [-7.868, -9.518, 11.233], [-7.856, -7.583, 11.354], [-4.751, -7.588, 11.365], [-4.719, -2.524, 11.484], [-1.57, -2.529, 11.468], [-8.004, -5.328, 13.265], [-4.616, -5.26, 13.298], [-4.603, -10.012, 13.407], [-7.98, -9.918, 13.409], [-4.659, -2.522, 14.426], [-1.488, -2.636, 14.481], [-6.254, -7.603, 14.101], [-1.555, -0.382, 16.718], [-4.668, -4.528, 17.059], [-4.7, -0.363, 16.77], [-1.551, -4.454, 17.03], [-7.824, -7.475, 16.847], [-4.646, -7.508, 16.787], [-7.796, -9.396, 19.719], [-4.594, -6.33, 19.805], [-1.653, -2.335, 19.084], [-4.803, -2.37, 19.064], [-4.634, -9.378, 19.652], [-7.766, -6.336, 19.818], [-4.684, -0.93, 22.246], [-4.752, -7.865, 22.61], [-1.549, -3.955, 21.645], [-4.701, -3.987, 21.653], [-1.523, -0.844, 22.225], [-7.909, -7.913, 22.603]]}}, {"contact_face": "(101)", "contact_strains_percent": [6.9, 1.6], "area_angstrom2": 64.1, "formula": "Al36Ga36N72Sn37", "electron_barrier_eV": 1.7, "hole_barrier_eV": 2.48, "interface_energy_J_per_m2": 1.53, "rough_electron_barrier_at_the_opposite_face_eV": 1.52, "k_mesh": [4, 4, 1], "largest_force_eV_per_angstrom": 0.091, "relaxation_settled": true, "thickest_mixed_layer_angstrom": 0.0, "contact_atoms": 37, "contact_atoms_over_3.6_angstrom_from_the_semiconductors": 24, "structure_from_the_learned_potential": {"lattice_angstrom": [[-6.291, 0.0, 0.0], [-3.145, -10.195, 0.0], [1.595, -4.681, 41.529]], "species": ["Sn", "Sn", "Sn", "Sn", "Sn", "Sn", "Sn", "Sn", "Sn", "Sn", "Sn", "Sn", "N", "N", "N", "N", "Al", "Al", "Al", "Al", "Ga", "Ga", "N", "N", "Ga", "Ga", "N", "N", "N", "N", "Al", "Al", "N", "N", "Al", "Al", "N", "N", "N", "N", "Ga", "Ga", "Ga", "Ga", "Al", "N", "Al", "N", "Al", "N", "Al", "N", "Ga", "N", "Ga", "N", "Ga", "N", "Ga", "N", "Al", "N", "Al", "N", "Al", "N", "Al", "N", "Ga", "N", "Ga", "N", "Ga", "N", "Ga", "N", "Al", "N", "Al", "N", "Al", "N", "Al", "N", "Ga", "N", "Ga", "N", "Ga", "N", "Ga", "N", "Al", "N", "Al", "N", "Al", "N", "Al", "N", "Ga", "N", "Ga", "N", "Ga", "N", "Ga", "N", "Al", "N", "Al", "N", "Al", "N", "Al", "N", "Ga", "N", "Ga", "N", "Ga", "N", "Ga", "N", "Al", "Al", "Al", "Al", "N", "N", "N", "N", "N", "N", "N", "Ga", "N", "Ga", "Ga", "Ga", "Al", "Al", "Al", "Al", "N", "N", "N", "N", "N", "N", "N", "N", "Ga", "Ga", "Ga", "Ga", "Sn", "Sn", "Sn", "Sn", "Sn", "Sn", "Sn", "Sn", "Sn", "Sn", "Sn", "Sn", "Sn", "Sn", "Sn", "Sn", "Sn", "Sn", "Sn", "Sn", "Sn", "Sn", "Sn", "Sn", "Sn"], "cartesian_positions_angstrom": [[-6.289, -8.338, -16.708], [-3.145, -8.319, -16.662], [-3.133, -5.103, -16.546], [-6.28, -5.077, -16.476], [-6.29, -1.754, -16.171], [-3.144, -1.768, -16.095], [-3.138, -9.758, -14.066], [-6.284, -9.729, -14.064], [-6.285, -6.714, -13.605], [-3.14, -6.711, -13.603], [-6.29, -3.095, -13.326], [-3.144, -3.124, -13.32], [-3.146, -1.943, -11.39], [-6.292, -1.942, -11.38], [-6.291, -6.935, -11.37], [-3.146, -6.937, -11.37], [-6.29, -0.074, -11.32], [-3.145, -0.073, -11.324], [-6.292, -5.091, -11.16], [-3.146, -5.094, -11.158], [-4.719, -7.659, -10.519], [-7.863, -7.659, -10.519], [-4.718, -9.629, -10.48], [-7.863, -9.629, -10.48], [-1.575, -2.543, -10.438], [-4.718, -2.543, -10.438], [-4.719, -4.493, -10.365], [-1.574, -4.493, -10.365], [-4.719, -7.003, -8.671], [-7.864, -7.004, -8.671], [-1.572, 0.011, -8.614], [-4.717, 0.011, -8.614], [-1.574, -1.878, -8.633], [-4.718, -1.878, -8.633], [-4.718, -5.113, -8.554], [-7.863, -5.113, -8.554], [-6.291, -9.613, -7.73], [-3.146, -9.614, -7.731], [-3.146, -4.52, -7.695], [-6.291, -4.519, -7.695], [-3.146, -7.653, -7.734], [-6.291, -7.652, -7.733], [-6.291, -2.549, -7.713], [-3.146, -2.55, -7.711], [-3.145, -5.095, -5.876], [-3.146, -6.988, -5.92], [-6.29, -5.094, -5.876], [-6.291, -6.988, -5.919], [-3.145, -10.185, -5.893], [-6.291, -1.883, -5.91], [-6.29, -10.185, -5.892], [-3.146, -1.883, -5.909], [-4.718, -7.645, -4.994], [-4.718, -9.611, -4.994], [-7.864, -7.645, -4.994], [-7.864, -9.611, -4.994], [-1.573, -2.548, -4.994], [-1.573, -4.514, -4.994], [-4.718, -2.548, -4.994], [-4.718, -4.514, -4.994], [-1.573, -5.086, -3.178], [-7.864, -6.978, -3.178], [-4.718, -5.086, -3.178], [-4.718, -6.978, -3.178], [-7.864, -10.184, -3.178], [-4.718, -1.881, -3.178], [-4.718, -10.184, -3.178], [-1.573, -1.881, -3.178], [-3.145, -7.645, -2.27], [-3.145, -9.611, -2.27], [-6.291, -7.645, -2.27], [-6.291, -9.611, -2.27], [-6.291, -2.548, -2.27], [-6.291, -4.514, -2.27], [-3.145, -2.548, -2.27], [-3.145, -4.514, -2.27], [-6.291, -5.086, -0.454], [-6.291, -6.978, -0.454], [-3.145, -5.086, -0.454], [-3.145, -6.978, -0.454], [-6.291, -10.184, -0.454], [-3.145, -1.881, -0.454], [-3.145, -10.184, -0.454], [-6.291, -1.881, -0.454], [-7.864, -7.645, 0.454], [-7.864, -9.611, 0.454], [-4.718, -7.645, 0.454], [-4.718, -9.611, 0.454], [-4.718, -2.548, 0.454], [-4.718, -4.514, 0.454], [-1.573, -2.548, 0.454], [-1.573, -4.514, 0.454], [-4.718, -5.086, 2.27], [-4.718, -6.978, 2.27], [-1.573, -5.086, 2.27], [-7.864, -6.978, 2.27], [-4.718, -10.184, 2.27], [-1.573, -1.881, 2.27], [-7.864, -10.184, 2.27], [-4.718, -1.881, 2.27], [-6.291, -7.645, 3.178], [-6.291, -9.611, 3.178], [-3.145, -7.645, 3.178], [-3.145, -9.611, 3.178], [-3.145, -2.548, 3.178], [-3.145, -4.514, 3.178], [-6.291, -2.548, 3.178], [-6.291, -4.514, 3.178], [-3.145, -5.086, 4.994], [-3.145, -6.978, 4.994], [-6.291, -5.086, 4.994], [-6.291, -6.978, 4.994], [-3.145, -10.184, 4.994], [-6.291, -1.881, 4.994], [-6.291, -10.184, 4.994], [-3.145, -1.881, 4.994], [-4.718, -7.645, 5.89], [-4.718, -9.609, 5.905], [-7.863, -7.645, 5.889], [-7.864, -9.609, 5.905], [-1.572, -2.544, 5.901], [-1.573, -4.507, 5.896], [-4.718, -2.544, 5.9], [-4.718, -4.507, 5.896], [-7.864, -5.082, 7.692], [-4.717, -5.082, 7.692], [-4.719, 0.008, 7.707], [-1.571, 0.008, 7.706], [-4.718, -6.979, 7.721], [-7.863, -6.979, 7.721], [-1.572, -1.883, 7.746], [-4.718, -1.882, 7.746], [-6.291, -4.503, 8.59], [-3.146, -4.503, 8.594], [-6.29, -9.618, 8.614], [-6.291, -7.657, 8.602], [-3.146, -9.62, 8.623], [-3.145, -7.658, 8.6], [-3.145, -2.545, 8.645], [-6.29, -2.543, 8.647], [-6.291, -5.083, 10.371], [-3.146, -5.083, 10.38], [-3.144, 0.016, 10.415], [-6.291, 0.012, 10.432], [-6.291, -6.972, 10.446], [-3.145, -6.969, 10.433], [-3.146, -1.875, 10.524], [-6.29, -1.878, 10.527], [-4.72, -4.506, 11.234], [-1.574, -4.507, 11.232], [-7.861, -9.554, 11.26], [-4.722, -9.555, 11.266], [-7.873, -7.612, 11.346], [-4.708, -7.613, 11.342], [-1.573, -2.571, 11.421], [-4.717, -2.57, 11.428], [-4.814, -5.381, 13.259], [-7.776, -5.365, 13.264], [-7.768, -10.001, 13.383], [-4.816, -9.982, 13.397], [-1.533, -2.597, 14.345], [-4.71, -2.613, 14.373], [-3.126, -7.689, 14.33], [-4.671, -4.728, 16.929], [-1.538, -1.169, 17.089], [-4.682, -1.024, 17.044], [-7.767, -8.035, 16.979], [-1.525, -4.582, 16.969], [-4.743, -7.888, 16.987], [-7.844, -6.282, 19.598], [-4.664, -9.511, 19.674], [-4.679, -2.954, 19.516], [-1.534, -2.979, 19.656], [-4.674, -6.263, 19.682], [-7.839, -9.507, 19.754], [-1.538, -4.724, 22.419], [-4.685, -7.97, 22.439], [-4.679, -1.168, 22.181], [-1.537, -1.061, 22.222], [-4.685, -4.652, 22.426], [-7.826, -7.925, 22.454]]}, "structure_relaxed_in_r2scan": {"lattice_angstrom": [[-6.291, 0.0, 0.0], [-3.145, -10.195, 0.0], [1.649, -4.812, 41.272]], "species": ["Sn", "Sn", "Sn", "Sn", "Sn", "Sn", "Sn", "Sn", "Sn", "Sn", "Sn", "Sn", "N", "N", "N", "N", "Al", "Al", "Al", "Al", "Ga", "Ga", "N", "N", "Ga", "Ga", "N", "N", "N", "N", "Al", "Al", "N", "N", "Al", "Al", "N", "N", "N", "N", "Ga", "Ga", "Ga", "Ga", "Al", "N", "Al", "N", "Al", "N", "Al", "N", "Ga", "N", "Ga", "N", "Ga", "N", "Ga", "N", "Al", "N", "Al", "N", "Al", "N", "Al", "N", "Ga", "N", "Ga", "N", "Ga", "N", "Ga", "N", "Al", "N", "Al", "N", "Al", "N", "Al", "N", "Ga", "N", "Ga", "N", "Ga", "N", "Ga", "N", "Al", "N", "Al", "N", "Al", "N", "Al", "N", "Ga", "N", "Ga", "N", "Ga", "N", "Ga", "N", "Al", "N", "Al", "N", "Al", "N", "Al", "N", "Ga", "N", "Ga", "N", "Ga", "N", "Ga", "N", "Al", "Al", "Al", "Al", "N", "N", "N", "N", "N", "N", "N", "Ga", "N", "Ga", "Ga", "Ga", "Al", "Al", "Al", "Al", "N", "N", "N", "N", "N", "N", "N", "N", "Ga", "Ga", "Ga", "Ga", "Sn", "Sn", "Sn", "Sn", "Sn", "Sn", "Sn", "Sn", "Sn", "Sn", "Sn", "Sn", "Sn", "Sn", "Sn", "Sn", "Sn", "Sn", "Sn", "Sn", "Sn", "Sn", "Sn", "Sn", "Sn"], "cartesian_positions_angstrom": [[-6.337, -8.428, -16.932], [-3.174, -8.426, -16.942], [-3.273, -5.449, -16.443], [-6.416, -5.462, -16.502], [-6.16, -1.799, -15.67], [-3.05, -1.821, -15.674], [-3.168, -9.544, -14.106], [-6.308, -9.547, -14.123], [-6.267, -6.665, -13.628], [-3.136, -6.682, -13.626], [-6.299, -3.295, -13.254], [-3.148, -3.301, -13.252], [-3.144, -1.927, -11.402], [-6.291, -1.93, -11.402], [-6.292, -6.899, -11.366], [-3.146, -6.899, -11.364], [-6.295, -0.053, -11.4], [-3.147, -0.051, -11.398], [-6.292, -5.06, -11.138], [-3.146, -5.06, -11.139], [-4.719, -7.639, -10.536], [-7.864, -7.639, -10.536], [-4.721, -9.614, -10.502], [-7.866, -9.615, -10.505], [-1.573, -2.518, -10.451], [-4.717, -2.518, -10.452], [-4.719, -4.474, -10.316], [-1.574, -4.474, -10.315], [-4.718, -6.997, -8.661], [-7.864, -6.997, -8.662], [-1.574, 0.023, -8.649], [-4.719, 0.023, -8.65], [-1.573, -1.867, -8.627], [-4.718, -1.867, -8.628], [-4.718, -5.103, -8.546], [-7.864, -5.103, -8.546], [-6.292, -9.608, -7.736], [-3.146, -9.608, -7.736], [-3.146, -4.51, -7.674], [-6.291, -4.51, -7.674], [-3.146, -7.65, -7.742], [-6.291, -7.65, -7.742], [-6.291, -2.54, -7.721], [-3.146, -2.54, -7.721], [-3.145, -5.094, -5.879], [-3.145, -6.989, -5.912], [-6.291, -5.094, -5.879], [-6.291, -6.989, -5.912], [-3.145, -10.183, -5.91], [-6.291, -1.882, -5.903], [-6.291, -10.183, -5.91], [-3.145, -1.882, -5.903], [-4.718, -7.645, -4.994], [-4.718, -9.611, -4.994], [-7.864, -7.645, -4.994], [-7.864, -9.611, -4.994], [-1.573, -2.548, -4.994], [-1.573, -4.514, -4.994], [-4.718, -2.548, -4.994], [-4.718, -4.514, -4.994], [-1.573, -5.086, -3.178], [-7.864, -6.978, -3.178], [-4.718, -5.086, -3.178], [-4.718, -6.978, -3.178], [-7.864, -10.184, -3.178], [-4.718, -1.881, -3.178], [-4.718, -10.184, -3.178], [-1.573, -1.881, -3.178], [-3.145, -7.645, -2.27], [-3.145, -9.611, -2.27], [-6.291, -7.645, -2.27], [-6.291, -9.611, -2.27], [-6.291, -2.548, -2.27], [-6.291, -4.514, -2.27], [-3.145, -2.548, -2.27], [-3.145, -4.514, -2.27], [-6.291, -5.086, -0.454], [-6.291, -6.978, -0.454], [-3.145, -5.086, -0.454], [-3.145, -6.978, -0.454], [-6.291, -10.184, -0.454], [-3.145, -1.881, -0.454], [-3.145, -10.184, -0.454], [-6.291, -1.881, -0.454], [-7.864, -7.645, 0.454], [-7.864, -9.611, 0.454], [-4.718, -7.645, 0.454], [-4.718, -9.611, 0.454], [-4.718, -2.548, 0.454], [-4.718, -4.514, 0.454], [-1.573, -2.548, 0.454], [-1.573, -4.514, 0.454], [-4.718, -5.086, 2.27], [-4.718, -6.978, 2.27], [-1.573, -5.086, 2.27], [-7.864, -6.978, 2.27], [-4.718, -10.184, 2.27], [-1.573, -1.881, 2.27], [-7.864, -10.184, 2.27], [-4.718, -1.881, 2.27], [-6.291, -7.645, 3.178], [-6.291, -9.611, 3.178], [-3.145, -7.645, 3.178], [-3.145, -9.611, 3.178], [-3.145, -2.548, 3.178], [-3.145, -4.514, 3.178], [-6.291, -2.548, 3.178], [-6.291, -4.514, 3.178], [-3.145, -5.086, 4.994], [-3.145, -6.978, 4.994], [-6.291, -5.086, 4.994], [-6.291, -6.978, 4.994], [-3.145, -10.184, 4.994], [-6.291, -1.881, 4.994], [-6.291, -10.184, 4.994], [-3.145, -1.881, 4.994], [-4.718, -7.641, 5.902], [-4.717, -9.603, 5.898], [-7.864, -7.643, 5.9], [-7.864, -9.604, 5.898], [-1.573, -2.539, 5.911], [-1.573, -4.5, 5.881], [-4.718, -2.539, 5.91], [-4.718, -4.5, 5.883], [-7.866, -5.065, 7.688], [-4.718, -5.064, 7.692], [-4.717, 0.029, 7.718], [-1.568, 0.03, 7.718], [-4.72, -6.963, 7.716], [-7.866, -6.963, 7.709], [-1.571, -1.863, 7.734], [-4.717, -1.863, 7.732], [-6.294, -4.474, 8.564], [-3.145, -4.474, 8.568], [-6.287, -9.588, 8.61], [-6.296, -7.632, 8.619], [-3.141, -9.59, 8.621], [-3.145, -7.633, 8.621], [-3.146, -2.518, 8.649], [-6.289, -2.516, 8.651], [-6.296, -5.048, 10.36], [-3.149, -5.046, 10.369], [-3.133, 0.069, 10.438], [-6.283, 0.064, 10.461], [-6.308, -6.934, 10.428], [-3.144, -6.929, 10.425], [-3.147, -1.826, 10.492], [-6.287, -1.83, 10.496], [-4.723, -4.461, 11.186], [-1.577, -4.458, 11.197], [-7.848, -9.51, 11.28], [-4.709, -9.491, 11.275], [-7.878, -7.562, 11.384], [-4.724, -7.542, 11.365], [-1.575, -2.525, 11.392], [-4.718, -2.539, 11.406], [-4.798, -5.424, 13.228], [-7.749, -5.246, 13.278], [-7.668, -9.925, 13.448], [-4.808, -9.7, 13.488], [-1.497, -2.363, 14.106], [-4.706, -2.547, 14.174], [-2.879, -7.667, 14.389], [-4.703, -5.835, 16.395], [-1.655, -1.455, 16.826], [-4.782, -1.42, 16.841], [-7.766, -8.648, 17.039], [-1.576, -5.533, 16.554], [-4.686, -8.724, 17.096], [-7.663, -6.162, 19.471], [-4.553, -9.044, 20.095], [-4.711, -3.096, 19.232], [-1.554, -3.152, 19.199], [-4.544, -6.073, 19.391], [-7.705, -9.108, 20.083], [-1.751, -5.092, 22.211], [-4.709, -8.001, 22.93], [-4.725, -1.444, 21.638], [-1.598, -1.434, 21.588], [-4.846, -5.052, 22.184], [-7.847, -8.035, 22.922]]}}, {"contact_face": "(110)", "contact_strains_percent": [1.7, -4.8], "area_angstrom2": 64.1, "formula": "Al36Ga36N72Sn43", "electron_barrier_eV": 1.65, "hole_barrier_eV": 2.53, "interface_energy_J_per_m2": 1.64, "rough_electron_barrier_at_the_opposite_face_eV": 1.41, "k_mesh": [4, 4, 1], "largest_force_eV_per_angstrom": 0.066, "relaxation_settled": true, "thickest_mixed_layer_angstrom": 0.0, "contact_atoms": 43, "contact_atoms_over_3.6_angstrom_from_the_semiconductors": 30, "structure_from_the_learned_potential": {"lattice_angstrom": [[6.291, 0.0, 0.0], [0.0, 10.195, 0.0], [3.213, 2.77, 43.799]], "species": ["Sn", "Sn", "Sn", "Sn", "Sn", "Sn", "Sn", "Sn", "Sn", "Sn", "Sn", "N", "N", "N", "N", "Al", "Al", "Al", "Al", "Ga", "Ga", "N", "N", "Ga", "Ga", "N", "N", "N", "N", "Al", "Al", "N", "N", "Al", "Al", "N", "N", "N", "N", "Ga", "Ga", "Ga", "Ga", "Al", "N", "Al", "N", "Al", "N", "Al", "N", "Ga", "N", "Ga", "N", "Ga", "N", "Ga", "N", "Al", "N", "Al", "N", "Al", "N", "Al", "N", "Ga", "N", "Ga", "N", "Ga", "N", "Ga", "N", "Al", "N", "Al", "N", "Al", "N", "Al", "N", "Ga", "N", "Ga", "N", "Ga", "N", "Ga", "N", "Al", "N", "Al", "N", "Al", "N", "Al", "N", "Ga", "N", "Ga", "N", "Ga", "N", "Ga", "N", "Al", "N", "Al", "N", "Al", "N", "Al", "N", "Ga", "N", "Ga", "N", "Ga", "N", "Ga", "N", "Al", "Al", "Al", "Al", "N", "N", "N", "N", "N", "N", "Ga", "Ga", "N", "N", "Ga", "Ga", "Al", "Al", "N", "N", "Al", "Al", "N", "N", "N", "N", "N", "N", "Ga", "Ga", "Ga", "Ga", "Sn", "Sn", "Sn", "Sn", "Sn", "Sn", "Sn", "Sn", "Sn", "Sn", "Sn", "Sn", "Sn", "Sn", "Sn", "Sn", "Sn", "Sn", "Sn", "Sn", "Sn", "Sn", "Sn", "Sn", "Sn", "Sn", "Sn", "Sn", "Sn", "Sn", "Sn", "Sn"], "cartesian_positions_angstrom": [[0.446, 4.62, -16.609], [1.641, 9.72, -16.443], [3.84, 7.438, -16.521], [5.626, 1.656, -16.459], [3.046, 3.28, -16.006], [3.362, 5.606, -14.16], [0.177, 5.753, -14.006], [6.259, 8.676, -13.611], [3.125, 8.662, -13.577], [3.115, 1.958, -13.296], [6.286, 2.027, -13.329], [3.135, 3.161, -11.4], [6.29, 8.358, -11.375], [3.147, 8.358, -11.356], [6.281, 3.151, -11.371], [3.156, 5.037, -11.35], [0.011, 5.019, -11.344], [-0.001, 10.204, -11.162], [3.143, 10.195, -11.123], [1.568, 7.631, -10.52], [4.724, 7.631, -10.516], [1.585, 5.662, -10.49], [4.726, 5.662, -10.492], [1.566, 2.56, -10.435], [4.71, 2.559, -10.437], [4.718, 0.609, -10.36], [1.567, 0.609, -10.358], [1.57, 8.289, -8.671], [4.72, 8.291, -8.669], [1.578, 5.11, -8.622], [4.72, 5.109, -8.623], [1.573, 3.221, -8.632], [4.712, 3.221, -8.633], [4.72, 10.18, -8.55], [1.569, 10.179, -8.549], [0.002, 5.679, -7.737], [3.148, 5.68, -7.735], [3.144, 0.576, -7.694], [-0.001, 0.581, -7.691], [3.145, 7.641, -7.735], [6.291, 7.64, -7.732], [6.288, 2.552, -7.713], [3.144, 2.548, -7.71], [3.146, 0.002, -5.876], [3.145, 8.304, -5.921], [3.146, 5.109, -5.896], [3.145, 3.215, -5.909], [0.0, 0.003, -5.875], [-0.0, 8.305, -5.919], [0.001, 5.109, -5.897], [-0.001, 3.215, -5.91], [1.573, 7.647, -4.994], [1.573, 5.681, -4.994], [1.573, 2.55, -4.994], [1.573, 0.584, -4.994], [4.718, 7.647, -4.994], [4.718, 5.681, -4.994], [4.718, 2.55, -4.994], [4.718, 0.584, -4.994], [4.718, 0.012, -3.178], [4.718, 8.314, -3.178], [4.718, 5.109, -3.178], [4.718, 3.217, -3.178], [1.573, 0.012, -3.178], [1.573, 8.314, -3.178], [1.573, 5.109, -3.178], [1.573, 3.217, -3.178], [3.145, 7.647, -2.27], [3.145, 5.681, -2.27], [3.145, 2.55, -2.27], [3.145, 0.584, -2.27], [0.0, 7.647, -2.27], [0.0, 5.681, -2.27], [0.0, 2.55, -2.27], [0.0, 0.584, -2.27], [0.0, 0.012, -0.454], [0.0, 8.314, -0.454], [0.0, 5.109, -0.454], [0.0, 3.217, -0.454], [3.145, 0.012, -0.454], [3.145, 8.314, -0.454], [3.145, 5.109, -0.454], [3.145, 3.217, -0.454], [4.718, 7.647, 0.454], [4.718, 5.681, 0.454], [4.718, 2.55, 0.454], [4.718, 0.584, 0.454], [1.573, 7.647, 0.454], [1.573, 5.681, 0.454], [1.573, 2.55, 0.454], [1.573, 0.584, 0.454], [1.573, 0.012, 2.27], [1.573, 8.314, 2.27], [1.573, 5.109, 2.27], [1.573, 3.217, 2.27], [4.718, 0.012, 2.27], [4.718, 8.314, 2.27], [4.718, 5.109, 2.27], [4.718, 3.217, 2.27], [0.0, 7.647, 3.178], [0.0, 5.681, 3.178], [0.0, 2.55, 3.178], [0.0, 0.584, 3.178], [3.145, 7.647, 3.178], [3.145, 5.681, 3.178], [3.145, 2.55, 3.178], [3.145, 0.584, 3.178], [3.145, 0.012, 4.994], [3.145, 8.314, 4.994], [3.145, 5.109, 4.994], [3.145, 3.217, 4.994], [0.0, 0.012, 4.994], [0.0, 8.314, 4.994], [0.0, 5.109, 4.994], [0.0, 3.217, 4.994], [1.573, 7.652, 5.902], [1.572, 5.69, 5.893], [1.573, 2.548, 5.889], [1.572, 0.584, 5.911], [4.718, 7.652, 5.902], [4.717, 5.689, 5.893], [4.718, 2.548, 5.888], [4.717, 0.584, 5.911], [4.719, 5.114, 7.687], [1.576, 5.114, 7.688], [1.576, 10.205, 7.718], [4.717, 10.204, 7.717], [4.718, 3.215, 7.716], [1.575, 3.216, 7.716], [4.72, 8.314, 7.748], [1.576, 8.315, 7.746], [6.291, 5.696, 8.579], [3.148, 5.695, 8.584], [6.292, 2.537, 8.595], [3.147, 2.535, 8.6], [-0.001, 0.577, 8.63], [3.145, 0.575, 8.642], [6.295, 7.654, 8.642], [3.147, 7.653, 8.645], [6.291, 5.104, 10.357], [3.154, 5.105, 10.366], [6.292, 3.217, 10.424], [3.149, 3.219, 10.432], [-0.002, 10.221, 10.44], [3.143, 10.217, 10.46], [6.3, 8.327, 10.526], [3.149, 8.323, 10.529], [1.574, 5.676, 11.2], [4.725, 5.68, 11.222], [4.715, 0.649, 11.307], [1.565, 0.651, 11.306], [1.576, 2.601, 11.349], [4.721, 2.598, 11.349], [1.579, 7.597, 11.407], [4.728, 7.605, 11.395], [1.549, 4.748, 13.215], [4.76, 4.704, 13.242], [4.799, 0.251, 13.445], [1.419, 0.185, 13.431], [1.718, 7.55, 14.305], [4.688, 7.552, 14.235], [3.0, 2.216, 14.84], [5.402, 8.298, 16.984], [3.12, 0.149, 17.023], [0.384, 2.359, 16.812], [4.274, 4.387, 16.796], [1.742, 6.268, 17.013], [1.957, 3.726, 18.88], [3.124, 7.888, 19.018], [4.47, 1.872, 18.923], [5.686, 5.888, 18.975], [0.714, -0.13, 18.747], [6.842, 7.696, 21.049], [1.812, 1.521, 21.084], [3.078, 5.516, 21.023], [4.375, -0.473, 21.055], [5.617, 3.548, 21.091], [3.411, 2.888, 23.147], [4.604, 7.108, 23.091], [5.92, 0.99, 23.215], [0.931, 5.082, 23.156], [2.153, 9.211, 23.127], [1.484, 7.147, 25.231], [3.068, 0.804, 25.489], [4.522, 4.786, 25.079], [5.331, 8.965, 25.29], [7.017, 2.908, 25.303]]}, "structure_relaxed_in_r2scan": {"lattice_angstrom": [[6.291, 0.0, 0.0], [0.0, 10.195, 0.0], [3.333, 2.713, 43.682]], "species": ["Sn", "Sn", "Sn", "Sn", "Sn", "Sn", "Sn", "Sn", "Sn", "Sn", "Sn", "N", "N", "N", "N", "Al", "Al", "Al", "Al", "Ga", "Ga", "N", "N", "Ga", "Ga", "N", "N", "N", "N", "Al", "Al", "N", "N", "Al", "Al", "N", "N", "N", "N", "Ga", "Ga", "Ga", "Ga", "Al", "N", "Al", "N", "Al", "N", "Al", "N", "Ga", "N", "Ga", "N", "Ga", "N", "Ga", "N", "Al", "N", "Al", "N", "Al", "N", "Al", "N", "Ga", "N", "Ga", "N", "Ga", "N", "Ga", "N", "Al", "N", "Al", "N", "Al", "N", "Al", "N", "Ga", "N", "Ga", "N", "Ga", "N", "Ga", "N", "Al", "N", "Al", "N", "Al", "N", "Al", "N", "Ga", "N", "Ga", "N", "Ga", "N", "Ga", "N", "Al", "N", "Al", "N", "Al", "N", "Al", "N", "Ga", "N", "Ga", "N", "Ga", "N", "Ga", "N", "Al", "Al", "Al", "Al", "N", "N", "N", "N", "N", "N", "Ga", "Ga", "N", "N", "Ga", "Ga", "Al", "Al", "N", "N", "Al", "Al", "N", "N", "N", "N", "N", "N", "Ga", "Ga", "Ga", "Ga", "Sn", "Sn", "Sn", "Sn", "Sn", "Sn", "Sn", "Sn", "Sn", "Sn", "Sn", "Sn", "Sn", "Sn", "Sn", "Sn", "Sn", "Sn", "Sn", "Sn", "Sn", "Sn", "Sn", "Sn", "Sn", "Sn", "Sn", "Sn", "Sn", "Sn", "Sn", "Sn"], "cartesian_positions_angstrom": [[0.318, 4.51, -16.496], [1.665, 9.915, -16.324], [3.683, 7.515, -16.501], [5.519, 1.673, -16.304], [3.059, 3.414, -15.902], [3.318, 5.727, -14.106], [0.127, 5.805, -13.985], [6.247, 8.673, -13.627], [3.107, 8.704, -13.572], [3.107, 1.915, -13.324], [6.317, 1.919, -13.353], [3.141, 3.169, -11.411], [6.293, 8.378, -11.37], [3.151, 8.387, -11.332], [6.289, 3.164, -11.39], [3.161, 5.052, -11.383], [0.016, 5.037, -11.374], [0.0, 10.223, -11.174], [3.146, 10.227, -11.138], [1.572, 7.643, -10.527], [4.727, 7.643, -10.523], [1.591, 5.671, -10.484], [4.73, 5.67, -10.485], [1.569, 2.578, -10.453], [4.718, 2.576, -10.46], [4.722, 0.621, -10.342], [1.568, 0.621, -10.341], [1.572, 8.293, -8.66], [4.724, 8.293, -8.658], [1.581, 5.115, -8.638], [4.722, 5.113, -8.639], [1.575, 3.224, -8.629], [4.716, 3.222, -8.633], [4.722, 10.186, -8.558], [1.57, 10.186, -8.557], [0.005, 5.68, -7.732], [3.151, 5.683, -7.729], [3.146, 0.582, -7.687], [0.001, 0.585, -7.683], [3.147, 7.642, -7.74], [6.293, 7.639, -7.736], [6.291, 2.555, -7.723], [3.146, 2.552, -7.72], [3.146, 0.004, -5.883], [3.146, 8.305, -5.914], [3.146, 5.109, -5.905], [3.146, 3.213, -5.905], [0.0, 0.004, -5.881], [0.0, 8.305, -5.912], [0.001, 5.108, -5.906], [-0.0, 3.213, -5.906], [1.573, 7.647, -4.994], [1.573, 5.681, -4.994], [1.573, 2.55, -4.994], [1.573, 0.584, -4.994], [4.718, 7.647, -4.994], [4.718, 5.681, -4.994], [4.718, 2.55, -4.994], [4.718, 0.584, -4.994], [4.718, 0.012, -3.178], [4.718, 8.314, -3.178], [4.718, 5.109, -3.178], [4.718, 3.217, -3.178], [1.573, 0.012, -3.178], [1.573, 8.314, -3.178], [1.573, 5.109, -3.178], [1.573, 3.217, -3.178], [3.145, 7.647, -2.27], [3.145, 5.681, -2.27], [3.145, 2.55, -2.27], [3.145, 0.584, -2.27], [0.0, 7.647, -2.27], [0.0, 5.681, -2.27], [0.0, 2.55, -2.27], [0.0, 0.584, -2.27], [0.0, 0.012, -0.454], [0.0, 8.314, -0.454], [0.0, 5.109, -0.454], [0.0, 3.217, -0.454], [3.145, 0.012, -0.454], [3.145, 8.314, -0.454], [3.145, 5.109, -0.454], [3.145, 3.217, -0.454], [4.718, 7.647, 0.454], [4.718, 5.681, 0.454], [4.718, 2.55, 0.454], [4.718, 0.584, 0.454], [1.573, 7.647, 0.454], [1.573, 5.681, 0.454], [1.573, 2.55, 0.454], [1.573, 0.584, 0.454], [1.573, 0.012, 2.27], [1.573, 8.314, 2.27], [1.573, 5.109, 2.27], [1.573, 3.217, 2.27], [4.718, 0.012, 2.27], [4.718, 8.314, 2.27], [4.718, 5.109, 2.27], [4.718, 3.217, 2.27], [0.0, 7.647, 3.178], [0.0, 5.681, 3.178], [0.0, 2.55, 3.178], [0.0, 0.584, 3.178], [3.145, 7.647, 3.178], [3.145, 5.681, 3.178], [3.145, 2.55, 3.178], [3.145, 0.584, 3.178], [3.145, 0.012, 4.994], [3.145, 8.314, 4.994], [3.145, 5.109, 4.994], [3.145, 3.217, 4.994], [0.0, 0.012, 4.994], [0.0, 8.314, 4.994], [0.0, 5.109, 4.994], [0.0, 3.217, 4.994], [1.573, 7.65, 5.911], [1.573, 5.688, 5.886], [1.573, 2.547, 5.899], [1.573, 0.584, 5.907], [4.718, 7.651, 5.911], [4.718, 5.689, 5.885], [4.717, 2.547, 5.899], [4.717, 0.584, 5.908], [4.717, 5.11, 7.689], [1.574, 5.11, 7.691], [1.572, 10.203, 7.728], [4.713, 10.203, 7.729], [4.714, 3.21, 7.716], [1.572, 3.21, 7.716], [4.717, 8.311, 7.742], [1.574, 8.311, 7.742], [6.29, 5.694, 8.568], [3.147, 5.693, 8.573], [6.289, 2.531, 8.614], [3.143, 2.532, 8.624], [-0.004, 0.575, 8.633], [3.141, 0.575, 8.642], [6.292, 7.65, 8.654], [3.145, 7.65, 8.659], [6.291, 5.098, 10.358], [3.149, 5.1, 10.368], [6.286, 3.213, 10.423], [3.143, 3.216, 10.438], [-0.006, 10.224, 10.467], [3.134, 10.219, 10.484], [6.298, 8.325, 10.511], [3.146, 8.323, 10.517], [1.575, 5.668, 11.185], [4.721, 5.681, 11.198], [4.709, 0.647, 11.317], [1.559, 0.647, 11.324], [1.565, 2.599, 11.386], [4.718, 2.595, 11.378], [1.575, 7.589, 11.417], [4.73, 7.602, 11.394], [1.496, 4.776, 13.244], [4.796, 4.735, 13.247], [4.764, 0.298, 13.511], [1.421, 0.308, 13.524], [1.638, 7.643, 14.2], [4.571, 7.56, 14.181], [3.056, 2.473, 14.625], [5.569, 8.316, 16.804], [3.164, 0.171, 16.91], [0.486, 2.43, 16.613], [4.322, 4.325, 16.84], [1.786, 6.184, 16.806], [1.887, 3.794, 18.835], [3.143, 7.902, 18.78], [4.421, 1.884, 18.889], [5.719, 5.995, 18.913], [0.715, 0.042, 18.626], [6.945, 7.903, 20.843], [1.768, 1.607, 21.039], [3.016, 5.602, 20.987], [4.376, -0.54, 20.985], [5.592, 3.646, 21.007], [3.468, 2.85, 23.136], [4.719, 7.058, 22.984], [5.876, 0.975, 23.153], [0.956, 5.158, 23.156], [2.145, 9.318, 23.058], [1.466, 7.26, 25.166], [3.138, 0.871, 25.596], [4.577, 4.769, 25.04], [5.229, 8.948, 25.227], [7.077, 2.885, 25.14]]}}], "notes_on_the_results": {"notes": ["in cells 1 and 3 the thin contact has sheared, changed its structure or lost its order, as most atoms in its middle have left its crystal's sites, and the interface energy includes what that gained"]}, "run_times": ["structure search with the learned potential PET-MAD, 5 runs (181 to 187 atoms): 430 to 577 s each on 16 vCPUs (AMD EPYC, Intel Xeon).", "r²SCAN relaxation in our DFT code, 4 runs (181 to 187 atoms): 390 to 461 s each on 16 vCPUs (AMD EPYC, Intel Xeon).", "r²SCAN single point in our DFT code (181 atoms): 1,266 s on 16 vCPUs (Intel Xeon).", "r²SCAN single point in our DFT code, 3 runs (181 to 187 atoms): 252 to 283 s each on 16 vCPUs (Intel Xeon)."]}